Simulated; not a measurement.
{"formula": "B2O3", "space_group": "P3_121", "property": "Seebeck coefficient against doping and temperature", "of": {"carriers": "holes"}, "method": {"name": "Boltzmann equation at a constant relaxation time, on HSE06's bands with spin–orbit coupling, as our own script fitted them to its levels and r²SCAN's", "program": "The DFT code and BoltzTraP2 26.3.1", "known_error": "In our only tests with gaps over 1 eV in r²SCAN, on three oxides and TiCoSb, whose gaps reach 2.2 eV, it fell short of all 14 measured coefficients, typically by a third. Our checks add no k-points between the lines that a note describes, so a value can occasionally be off by several times what they show, above all where many bands cross near an edge, as in a supercell."}, "notes": ["Each mass is that of one parabolic band with as many holes and the same conductivity or Seebeck coefficient.", "The values without an axis are for grains of all orientations side by side.", "While one sign of carrier conducts, the coefficient depends on how the relaxation time changes with energy, and not on its length. The second set of values has scattering in proportion to the density of states, which in doped crystals missed measurements by more, nearly always falling short, and sometimes had the wrong sign.", "Doping only moves the Fermi level in the static crystal's bands, which is crude at 10²¹ per cm³. Phonon drag and polarons are left out, and whether the crystal can be so doped or so heated isn't calculated.", "The remaining notes are on the crystal's structure and ground state.", "The gap in r²SCAN is typically 20 to 30% too narrow, by our tests."], "caution": "Some of these results are doubtful; see the notes after them.", "values": {"net_doping_per_cm3": [1e+18, 1e+19, 1e+20, 1e+21], "seebeck_coefficient_microvolt_per_K": {"300 K": [837, 639, 441, 245], "600 K": [911, 713, 515, 317], "900 K": [950, 752, 553, 355]}, "seebeck_coefficient_with_scattering_by_density_of_states_microvolt_per_K": {"300 K": [808, 609, 412, 221], "600 K": [912, 714, 515, 320], "900 K": [958, 759, 561, 364]}, "seebeck_coefficient_by_axis_microvolt_per_K": {"a": {"300 K": [847, 649, 451, 255], "600 K": [914, 715, 517, 319], "900 K": [944, 746, 547, 349]}, "c": {"300 K": [null, null, null, null], "600 K": [null, null, null, null], "900 K": [null, null, null, null]}}, "conductivity_over_relaxation_time_1e18_per_ohm_m_s": {"300 K": [0.0029, 0.029, 0.28, 2.6], "600 K": [0.0019, 0.019, 0.19, 1.9], "900 K": [0.0017, 0.017, 0.17, 1.6]}, "conductivity_over_relaxation_time_by_axis_1e18_per_ohm_m_s": {"a": {"300 K": [0.0033, 0.033, 0.32, 3.1], "600 K": [0.0023, 0.023, 0.23, 2.3], "900 K": [0.002, 0.02, 0.2, 2.0]}, "c": {"300 K": [null, null, null, null], "600 K": [null, null, null, null], "900 K": [null, null, null, null]}}, "fermi_level_below_the_valence_band_top_eV": {"300 K": [-0.2, -0.14, -0.08, -0.02], "600 K": [-0.46, -0.34, -0.22, -0.1], "900 K": [-0.72, -0.54, -0.36, -0.18]}, "conductivity_mass_in_electron_masses": {"300 K": [9.8, 9.9, 9.9, 11], "600 K": [15, 15, 15, 15], "900 K": [17, 17, 17, 17]}, "seebeck_mass_in_electron_masses": {"300 K": [14, 14, 14, 14], "600 K": [13, 13, 13, 13], "900 K": [11, 11, 11, 11]}, "highest_power_factor_over_relaxation_time_1e10_W_per_m_K2_s": {"300 K": 16, "600 K": 19, "900 K": 21}, "doping_at_that_power_factor_per_cm3": {"300 K": 1e+21, "600 K": 1e+21, "900 K": 1e+21}, "seebeck_coefficient_at_that_power_factor_microvolt_per_K": {"300 K": 245, "600 K": 317, "900 K": 355}, "gap_of_these_bands_eV": 8.45}, "structure": {"cell": {"a": 4.346, "c": 8.398}, "sites": [["B", "6c", 0.1682, 0.3977, 0.8914], ["O", "3a", 0.8398, 0, "1/3"], ["O", "6c", 0.1431, 0.5454, 0.462]], "relaxed_in": "r²SCAN", "starting_structure": "a measured one from the Crystallography Open Database"}, "ground_state": {"method": "r²SCAN", "program": "dft", "energy_above_hull_meV_per_atom": 0, "magnetic_order": "none"}, "notes_on_the_results": {"notes": ["The holes are so heavy that they may hop rather than move in bands, which the calculation assumes.", "The bands are r²SCAN's, corrected by a fit to HSE06's own levels at 42 k-points. Near the edges the fit misses a point that is left out of it by about 6 meV, on average.", "The bands have a gap of 8.45 eV, against a gap of 7.34 eV in r²SCAN with spin–orbit coupling.", "Within 0.3 eV of their top, the valence bands have maxima at a point near k = (0.01, 0.38, 0.44) (one valley), at L (one valley, with one spin, 0.07 eV lower), at a point near k = (0.22, 0.22, 0) (6 valleys, with one spin, 0.07 eV lower), at K (2 valleys, 0.12 eV lower) and further off at other points. Here k is in the reciprocal axes of the conventional cell. Valleys with a barrier of under 15 meV between them count as one. Where the coupling parts the spins, a valley that is named for a point may lie beside it. Where two bands cross, the interpolation can make the crossing look like a valley.", "The sums count the calculated bands' states within 1.2 eV of the band edges, with BoltzTraP2's limit on the Fermi function's argument (fd._FD_XMAX) set to 60. For the second set, our script finds the mean squared velocity at each energy in bins of 0.005 meV, on up to eight randomly shifted k-meshes.", "BoltzTraP2 interpolated the bands from 201 k-points that symmetry leaves distinct, and misses further points near the edges by about 3 meV. The crystal's lattice planes lie up to 8.4 Å apart, so each k-point near a band edge was put on a line of 20 across the zone, at right angles to those planes. As a check, the sums were repeated with lines of half as many, and with a Fourier series that is smoother from one line to the next, each time with other random shifts. That changes the given tables of Seebeck coefficients and conductivities by 3% or less, with a coefficient's size taken as at least 86 μV/K and at most 500. Any that it changes by over 5%, or doesn't give, is null, as is an axis's coefficient wherever its conductivity is. So is any mass or power factor that rests on one, or itself changes by over 10%, or whose best doping isn't settled.", "The highest power factor is sought among the dopings of 10¹⁷ to 10²¹ per cm³ that give the coefficient the carriers' own sign, and leave the Fermi level within 0.5 eV of the gap. At 300, 600 and 900 K it is still rising at one of those limits."]}, "run_times": {"this_property": ["r²SCAN+SOC single point with band energies, 5 runs (15 atoms, 81 k-points): from 8 s (bands at 12 k-points) to 38 s (bands at 150 k-points) on 16 vCPUs, summing to 83 s.", "Gaussian-process model of a hybrid's correction to the bands, 3 runs: 1 to 2 s each on 4 vCPUs, summing to 5 s.", "HSE06+SOC single point with band energies, 2 runs (15 atoms, 75 k-points, light settings): 2.1 min (bands at 12 k-points) and 2.2 min (bands at 18 k-points) on 16 vCPUs (AMD EPYC).", "BoltzTraP2, band interpolation and Boltzmann transport, 3 runs (15 atoms, 28 bands): from 77 s to 96 s (both of those: 201 irreducible k-points) on 4 vCPUs (AMD EPYC), summing to 4.4 min.", "BoltzTraP2, band interpolation and search for valleys (15 atoms, 28 bands, 57 irreducible k-points): 2 s on 4 vCPUs (AMD EPYC).", "Together these used 1.8 vCPU-hours."]}}